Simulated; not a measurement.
{"formula": "SrCa2Ag", "space_group": "Pnma", "property": "plasma frequency and Fermi velocity", "method": {"name": "r²SCAN", "program": "The DFT code and BoltzTraP2 26.3.1", "known_error": "In our tests on 28 metals, its plasma frequencies missed the measured ones by 13% in the median and were mostly too high, most of all in the magnets Fe and FeSn, at 1.7 and 2.6 times the measured."}, "notes": ["BoltzTraP2 interpolated the bands from 1110 irreducible k-points. The sums over the Fermi surface are at 300 K, without spin–orbit coupling. The plasma frequency is Drude's, unscreened. All electrons are taken to have one mean free path λ, which isn't calculated. Correlations that make electrons heavier are left out.", "These are the figures of the magnetic order that is given, and can change much with that order."], "caution": "The crystal's structure or ground state is in some doubt; see the notes after the results.", "structure": {"cell": {"a": 8.26, "b": 10.332, "c": 6.898}, "sites": [["Sr", "4c", 0.0326, 0.25, 0.1292], ["Ca", "8d", 0.1732, 0.0629, 0.6524], ["Ag", "4c", 0.3823, 0.25, 0.9208]], "relaxed_in": "r²SCAN", "starting_structure": "a calculated one from the Alexandria database"}, "values": {"plasma_frequency_eV": 2.25, "rms_fermi_velocity_1e5_m_per_s": 3.05, "resistivity_times_mean_free_path_1e-16_ohm_m2": 32.8, "lowest_plasma_frequency_eV": 2.12, "highest_plasma_frequency_eV": 2.37, "resistivity_times_mean_free_path_along_best_axis_1e-16_ohm_m2": 31.7, "resistivity_times_mean_free_path_along_worst_axis_1e-16_ohm_m2": 34.8, "spin_polarisation_of_current_percent": 15}, "ground_state": {"method": "r²SCAN", "program": "dft", "energy_above_hull_meV_per_atom": 12, "magnetic_order": "ferromagnetic", "kind_of_order_is_decided_in_this_method": false}, "notes_on_the_results": {"notes": ["The plasma frequency is 2.37 eV along a, 2.25 along b and 2.12 along c, with a root mean square of 2.25.", "The resistivity times λ is 31.7 × 10⁻¹⁶ Ω m² along a, 32.0 along b and 34.8 along c, with a harmonic mean of 32.8.", "The mean plasma frequency is 1.70 eV for the majority spin and 1.47 eV for the minority spin, which add in squares. In these sums the two spins have 0.45 and 0.32 states per eV and atom, with root-mean-square velocities of 3.02 and 3.10 × 10⁵ m/s. With one relaxation time, the current's spin polarisation is 15%, in favour of the majority spin.", "The remaining notes are on the crystal's structure and ground state.", "The magnetic order is undecided, since a rougher run with opposed spins, which are slight within the atomic spheres, ended near or below parallel spins and wasn't followed up. DFT often gives a metal weak moments that the real one lacks, so this one's may not be real."]}, "run_times": {"this_property": ["r²SCAN single point with band energies, 11 runs (16 atoms, 144 k-points, spin-polarised): from 62 s (bands at 30 k-points) to 2.9 min (bands at 320 k-points) on 16 vCPUs (AMD EPYC), summing to 20 min.", "BoltzTraP2, band interpolation and Boltzmann transport, 5 runs (16 atoms): from 2 s (21 bands, 176 irreducible k-points) to 13 s (22 bands, 1,110 irreducible k-points) on 4 vCPUs (AMD EPYC), summing to 27 s.", "Together these used 5.5 vCPU-hours."]}}